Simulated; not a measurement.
{"formula": "Ba3LaInW2O12", "space_group": "R3m", "property": "electric field gradients and quadrupole couplings", "method": {"name": "r²SCAN", "program": "dft", "known_error": "In our tests on 74 crystals, 83 quadrupole couplings of various elements lay typically 10% from the measured ones, and within 25% four times in five, though small ones can be far off."}, "notes": ["The gradients are for atoms at rest. Vzz is the tensor's principal value of largest size. A coupling is the size of eQVzz/h, for the isotope's tabulated quadrupole moment Q (Stone, IAEA, INDC(NDS)-0833, 2021). A site's number counts its element's sites in the structure's order.", "Spin–orbit coupling is left out, which can move the gradients at and beside In and W. In our tests it moved some heavy elements' by next to nothing, and Bi's in Bi₂Se₃ by over half.", "We haven't compared a gradient at W1 and W2 with measurement, so the known error doesn't cover it.", "The remaining notes are on the crystal's structure and ground state.", "In a wide-gap oxide of Ti, V, Nb, Ta, Mo or W, the gap in r²SCAN is typically 0 to 15% below the measured edge of absorption, by our tests."], "caution": "Some of these results are doubtful; see the notes after them.", "values": {"sites": {"Ba1": {"Vzz_1e21_V_per_m2": -0.38, "asymmetry": 0.0, "isotope": "137Ba", "quadrupole_coupling_size_MHz": 2.17, "highest_NQR_line_MHz": 1.08}, "Ba2": {"Vzz_1e21_V_per_m2": -1.98, "asymmetry": 0.0, "isotope": "137Ba", "quadrupole_coupling_size_MHz": 11.3, "highest_NQR_line_MHz": 5.65}, "Ba3": {"Vzz_1e21_V_per_m2": -0.87, "asymmetry": 0.0, "isotope": "137Ba", "quadrupole_coupling_size_MHz": 4.96, "highest_NQR_line_MHz": 2.48}, "La": {"Vzz_1e21_V_per_m2": -4.78, "asymmetry": 0.0, "isotope": "139La", "quadrupole_coupling_size_MHz": 23.8, "highest_NQR_line_MHz": 5.1}, "In": {"Vzz_1e21_V_per_m2": -0.98, "asymmetry": 0.0, "Vzz_axis": "along c", "isotope": "115In", "quadrupole_coupling_size_MHz": 18.3, "highest_NQR_line_MHz": 3.05}, "W1": {"Vzz_1e21_V_per_m2": 8.88, "asymmetry": 0.0}, "W2": {"Vzz_1e21_V_per_m2": 5.41, "asymmetry": 0.0}, "O1": {"Vzz_1e21_V_per_m2": 5.09, "asymmetry": 0.05, "isotope": "17O", "quadrupole_coupling_size_MHz": 3.15, "highest_NQR_line_MHz": 0.945}, "O2": {"Vzz_1e21_V_per_m2": 2.53, "asymmetry": 0.89, "isotope": "17O", "quadrupole_coupling_size_MHz": 1.57, "highest_NQR_line_MHz": 0.421}, "O3": {"Vzz_1e21_V_per_m2": -1.99, "asymmetry": 0.95, "isotope": "17O", "quadrupole_coupling_size_MHz": 1.23, "highest_NQR_line_MHz": 0.329}, "O4": {"Vzz_1e21_V_per_m2": 4.94, "asymmetry": 0.4, "isotope": "17O", "quadrupole_coupling_size_MHz": 3.06, "highest_NQR_line_MHz": 0.89}}}, "structure": {"cell": {"a": 5.733, "c": 27.614}, "sites": [["Ba", "3a", 0, 0, 0], ["Ba", "3a", 0, 0, 0.158], ["Ba", "3a", 0, 0, 0.5793], ["La", "3a", 0, 0, 0.4293], ["In", "3a", 0, 0, 0.2892], ["W", "3a", 0, 0, 0.7119], ["W", "3a", 0, 0, 0.8657], ["O", "9b", 0.1577, 0.8423, 0.9093], ["O", "9b", 0.161, 0.839, 0.7457], ["O", "9b", 0.1711, 0.8289, 0.4969], ["O", "9b", 0.1738, 0.8262, 0.3343]], "relaxed_in": "r²SCAN", "starting_structure": "a calculated one from the Materials Project"}, "ground_state": {"method": "r²SCAN", "program": "dft", "energy_above_hull_meV_per_atom": 50, "magnetic_order": "none"}, "notes_on_the_results": {"notes": ["By Löwdin's projections, In's p orbital along the axis of Vzz holds 0.43 electrons, and the two across it 0.43 each on average. These counts move charge from anions to cations, so they compare only between sites with like neighbours, and to about 0.03 electron. In our tests an imbalance of under 0.2 electron followed the gradient poorly.", "Where the asymmetry is near 1, Vzz's sign and axis say little."]}, "run_times": {"this_property": ["r²SCAN single point with electric field gradients (19 atoms, 196 k-points): 31 s on 4 vCPUs (AMD EPYC).", "r²SCAN single point (19 atoms, 196 k-points): 40 s on 4 vCPUs (AMD EPYC).", "Together these used 4.7 vCPU-minutes."]}}